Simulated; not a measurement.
{"formula": "HgSe", "space_group": "F-43m", "property": "the elastic constants, and the bulk, shear and Young's moduli", "method": {"name": "small strains, starting from the crystal as relaxed in MS2", "program": "VASP 6.6.1", "run_in": "MS2", "as_run": ["VASP strained the relaxed crystal, in MS2."], "in_general": "The cell is strained slightly along each independent direction, its atoms are relaxed, and the elastic constants are read from the stresses, in the ground state's own method and magnetic order. The moduli are Hill's means for a dense polycrystal at 0 K. They say how a perfect crystal gives at first, and nothing of when it yields or breaks. Our DFT code, VASP or ABINIT gives the forces and stresses, and our own scripts fit the constants to them. Outside our DFT code they also relax the atoms, and they correct VASP's stress for its cutoff."}, "notes": ["VASP strained the relaxed crystal, in MS2."], "structure": {"cell": {"a": 6.151}, "sites": [["Hg", "4a", 0, 0, 0], ["Se", "4c", 0.25, 0.25, 0.25]], "relaxed_in": "MS2", "starting_structure": "a measured one from the Crystallography Open Database"}, "values": {"bulk_modulus_in_GPa": 50, "shear_modulus_in_GPa": 13, "Young's_modulus_in_GPa": 37}, "notes_on_the_results": {"notes": ["Elastic constants in GPa (atoms relaxed under strains of about 2%): C₁₁ = 59.5, C₁₂ = 45.4, C₄₄ = 20.5.", "A polycrystal, by Hill's mean: bulk modulus 50.1 GPa, shear modulus 13.4 GPa, Young's modulus 36.8 GPa, Poisson's ratio 0.38."]}, "run_times": {"this_calculation": ["The learned potential PET-OMat, finite-difference Hessian to precondition DFT's relaxation, 2 runs (2 atoms): 6 to 7 s each on 4 vCPUs (AMD EPYC).", "VASP, MS2 relaxation in a fixed cell for the elastic constants, 2 runs (2 atoms, 19×19×19 k-mesh, 3 steps): 7.6 to 9.6 min each on 16 vCPUs.", "Together these used 4.6 vCPU-hours."]}}